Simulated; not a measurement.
{"formula": "NiF2", "space_group": "P4_2/mnm", "property": "a first look at the mean thermal expansion and, from orthorhombic up, each axis's", "method": {"name": "quasi-harmonic phonons in a learned potential, starting from the crystal as relaxed in r²SCAN+U (U = 2.4 eV on Ni)", "program": "the learned potential PET-OMat", "settings": {"potential": "PET-OMat"}, "run_in": "PET-OMat", "by_quantity": ["bulk modulus: PET-OMat, Reuss's bound at 300 K, on a structure that the potential relaxed and DFT didn't", "Grüneisen parameter: PET-OMat, quasi-harmonic to first order, on a structure that the potential relaxed and DFT didn't, at 300 K", "heat capacity: PET-OMat, quasi-harmonic to first order, at constant pressure, on a structure that the potential relaxed and DFT didn't, at 300 K", "linear thermal expansion: PET-OMat, quasi-harmonic to first order, on a structure that the potential relaxed and DFT didn't, at 300 K; a mean over directions", "mean linear thermal expansion: PET-OMat, quasi-harmonic to first order, on a structure that the potential relaxed and DFT didn't; a mean over directions"], "in_general": "The potential, not DFT, relaxes the crystal, whose phonons are calculated with it pulled and pushed. Grüneisen's relation gives the expansion, at the volume of 0 K. A potential's phonons can change erratically with strain. Which axis expands most is often wrong. The potential gives the forces and stresses. Our own scripts relax the crystal and take its compliance and force constants by finite differences, phonopy interpolates those, and the scripts sum over the modes.", "caveats": ["This first-order formula was chosen here over the full quasi-harmonic one because it matched measured expansions better, and this crystal may have been among those compared."]}, "caution": "Some of these results are doubtful; see the notes after them.", "values": {"mean_linear_thermal_expansion_at_300_K_by_a_learned_potential_in_10⁻⁶/K": 9.7, "mean_linear_thermal_expansion_from_300_to_1000_K_by_a_learned_potential_in_10⁻⁶/K": 11.5, "mean_Grüneisen_parameter_at_300_K_by_a_learned_potential": 1.0, "thermal_pressure_coefficient_at_300_K_by_a_learned_potential_in_MPa/K": 3.04, "Reuss_bulk_modulus_at_300_K_by_a_learned_potential_in_GPa": "102.3 (and 108.3 at 0 K without vibrations)", "heat_capacity_at_constant_pressure_at_300_K_by_a_learned_potential_in_J/(K·mol_of_atoms)": 21.4, "thermal_expansion_along_a_at_300_K_by_a_learned_potential_in_10⁻⁶/K": 10.0, "thermal_expansion_along_b_at_300_K_by_a_learned_potential_in_10⁻⁶/K": 10.0, "thermal_expansion_along_c_at_300_K_by_a_learned_potential_in_10⁻⁶/K": 9.2}, "structure": {"cell": {"a": 4.663, "c": 3.072}, "sites": [["Ni", "2a", 0, 0, 0], ["F", "4f", 0.303, 0.303, 0]], "relaxed_in": "r²SCAN+U (U = 2.4 eV on Ni)", "starting_structure": "a measured one from the Crystallography Open Database"}, "notes_on_the_results": {"notes": ["Thermal expansion, quasi-harmonic to first order, in the learned potential PET-OMat, which learned PBE. The potential itself relaxed the crystal, to 11.51 Å³ per atom, and every value here is for that structure, which DFT didn't relax. The phonons are on a dense mesh, with the crystal pulled and pushed a little. The axes are those of its cell in P4_2/mnm, with a = 4.71 and c = 3.11 Å. The values along them are very unsure: the length of our pulls alone can part two equivalent directions by 10 × 10⁻⁶/K, as it did when hcp Zr was treated as orthorhombic. It leaves out electrons, spins, defects, melting and other changes of phase, and any anharmonicity beyond the modes' shift with strain. PET-OMat learned the oxides and fluorides of Ni with a Hubbard U. PET-OMat takes no spins as input, and learned mostly from parallel ones.", "At 300 K the mean linear coefficient is 9.7 × 10⁻⁶/K: 10.0 across c and 9.2 along c. The mean coefficient is 2.4 at 100 K, 7.4 at 200 K, 10.8 at 400 K, 11.3 at 500 K, 11.9 at 700 K, 12.2 at 1000 K and 12.3 at 1300 K, and averages 11.5 from 300 to 1000 K. The modes and the stiffness are kept as at 0 K, so a real crystal's coefficient usually rises further when hot.", "At 300 K the coefficient is the mean Grüneisen parameter, 1.00, times the heat capacity, 3.04 J/(K cm³), over three times the bulk modulus, 104.2 GPa by Reuss's bound, all at the volume that zero-point motion gives at 0 K. The first two multiply to the thermal pressure coefficient, by which the pressure rises at fixed volume: 3.04 MPa/K.", "The lowest third of the modes, at 146 cm⁻¹ on average and with 53% of their kinetic energy on F, have a Grüneisen parameter of 0.14, and add 0.5 × 10⁻⁶/K to the mean coefficient. For the middle third (268 cm⁻¹, 62% on F) those are 1.13 and 3.8, and for the highest (414 cm⁻¹, 85% on F) 1.98 and 5.5.", "If the cell were held, the thermal pressure would grow by 2.95 across c and 3.33 along c, in MPa/K. The compliances that turn that into strain, at the volume of 0 K, are S₁₁ + S₁₂ = 6.00, S₁₃ = −2.31 and S₃₃ = 6.85 per TPa.", "Zero-point motion changes the static crystal's volume by +0.95%, and warming to 300 K by a further +0.43%. That takes the bulk modulus from the static crystal's 108.3 GPa to 102.3. The heat capacity at 300 K is 21.2 J/(K·mol of atoms) at constant volume, and 21.4 at constant pressure."], "on_the_method": {"caveats": ["The phonons are on a dense mesh, with the crystal pulled and pushed a little. The axes are those of its cell in P4_2/mnm, with a = 4.71 and c = 3.11 Å. The values along them are very unsure: the length of our pulls alone can part two equivalent directions by 10 × 10⁻⁶/K, as it did when hcp Zr was treated as orthorhombic. It leaves out electrons, spins, defects, melting and other changes of phase, and any anharmonicity beyond the modes' shift with strain."]}}, "run_times": {"this_calculation": ["The learned potential PET-OMat, relaxation (6 atoms): 8 s on 4 vCPUs (Intel Xeon).", "The learned potential PET-OMat, relaxation, and quasi-harmonic phonons in supercells (6-atom unit cell): 59 s on 4 vCPUs (Intel Xeon).", "Together these used 4.5 vCPU-minutes."]}}